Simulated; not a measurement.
{"formula": "Ti2AsSe2", "space_group": "R-3m", "property": "one free layer's structure and bands, and the energy to peel it off the crystal", "method": {"name": "r²SCAN+rVV10", "program": "dft", "known_error": "In our tests its exfoliation energies lay within the wide scatter of measurements for three crystals and 35% under the one measurement for a fourth, and of gapless layers only graphene has been compared, whose work function it put 0.3 eV too low."}, "notes": ["The layer's values leave out spin–orbit coupling.", "The shortest contact between the crystal's layers is Se–Se.", "The layer was relaxed with about 14 Å of vacuum between its images, keeping its symmetry, and wasn't tested for distortions or unstable vibrations. Its cell is converged to about 0.3% by its stress, with any steps made between relaxations in fixed cells.", "The space group and the ground state are the bulk crystal's, as are the sizes of the errors in the later notes, though their warnings about the method hold for the layer too."], "values": {"exfoliation_energy_meV_per_Å2": 24.1, "exfoliation_energy_meV_per_atom": 53, "layer_band_gap_eV": 0.0, "layer_states_at_fermi_level_per_eV_per_atom": 0.49, "layer_work_function_eV": 5.32, "layer_magnetic_order": "none", "layer_thickness_between_outermost_nuclei_Å": 6.05, "layer_strain_when_freed_percent": 0.0, "layer_spacing_in_the_crystal_Å": 9.05, "shortest_contact_between_layers_Å": 3.65}, "structure": {"free_layer": {"layer_group_in_its_standard_setting": "p-3m1", "cell": {"a": 3.579, "b": 3.579, "gamma": 120.0}, "columns": ["element", "x", "y", "height_Å"], "atoms": [["Ti", 0.6667, 0.3333, -1.522], ["Ti", 0.3333, 0.6667, 1.522], ["As", 0.0, 0.0, 0.0], ["Se", 0.3333, 0.6667, -3.026], ["Se", 0.6667, 0.3333, 3.026]], "relaxed_in": "r²SCAN+rVV10"}, "bulk_crystal": {"cell": {"a": 3.579, "c": 27.158}, "sites": [["Ti", "6c", 0, 0, 0.3893], ["As", "3a", 0, 0, 0], ["Se", "6c", 0, 0, 0.222]], "relaxed_in": "r²SCAN+rVV10", "starting_structure": "a calculated one from the Alexandria database"}}, "ground_state": {"method": "r²SCAN+rVV10", "program": "dft", "energy_above_hull_meV_per_atom": 29, "magnetic_order": "none"}, "run_times": {"this_property": ["r²SCAN+rVV10 single point, 8 runs (5 atoms): from 11 s (256 k-points, cell with vacuum) to 47 s (2,048 k-points) on 4 vCPUs (AMD EPYC), summing to 3.2 min.", "r²SCAN+rVV10 single point (5 atoms, 2,048 k-points): 23 s on 16 vCPUs (AMD EPYC).", "r²SCAN+rVV10 relaxation in a fixed cell, 2 runs (5 atoms, 256 k-points, cell with vacuum): 7 s (3 steps) and 8 s (4 steps) on 16 vCPUs (AMD EPYC).", "r²SCAN+rVV10 single point with band energies (5 atoms, 256 k-points, bands at 115 k-points, cell with vacuum): 7 s on 16 vCPUs (AMD EPYC).", "Together these used 25 vCPU-minutes."]}}